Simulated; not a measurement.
{"formula": "HgNi2TeO6", "space_group": "R3", "property": "magnetic ordering temperature, exchange couplings and magnons", "method": {"name": "r²SCAN linear response, with a classical Monte Carlo", "program": "The DFT code and UppASD 6.0.2"}, "notes": ["The spins are turned slightly, with all the electrons free to relax, and the energy is mapped on E = −Σ J e·e over pairs of unit vectors, so a positive J favours parallel spins.", "The response leaves out the U with which the crystal was relaxed.", "The Curie–Weiss temperature is much rougher than an ordering temperature, and can have the wrong sign where couplings compete.", "A coupling's neighbours are the number of such pairs that an atom of its first site has, on average.", "With the same couplings, quantum spins S would have mean-field and Curie–Weiss temperatures (S + 1)/S times as large as these classical ones.", "An element's sites are numbered as they come in the structure.", "The values leave out spin–orbit coupling.", "The remaining notes are on the crystal's structure and ground state.", "In our tests on oxides of divalent Mn or Ni, the gap in r²SCAN with a U was mostly too narrow, by up to 1.8 eV.", "r²SCAN+U can choose the wrong magnetic order, or give one to a crystal that really has none."], "values": {"curie_temperature_K": 125, "mean_field_temperature_K": 202, "curie_weiss_temperature_K": -219, "model_keeps_the_order": true, "magnon_bandwidth_meV": 55, "mean_spins_with_what_they_induce_μB": {"Ni1": 1.93, "Ni2": 1.93}, "chief_couplings": [{"pair": "Ni1–Ni2", "distance_Å": 3.73, "neighbours": 3, "spins": "opposed", "J_meV": -1.8}, {"pair": "Ni1–Ni2", "distance_Å": 4.02, "neighbours": 3, "spins": "opposed", "J_meV": -15.6}, {"pair": "Ni1–Ni2", "distance_Å": 6.48, "neighbours": 3, "spins": "opposed", "J_meV": -0.7}, {"pair": "Ni1–Ni1", "distance_Å": 5.3, "neighbours": 6, "spins": "parallel", "J_meV": -0.4}, {"pair": "Ni2–Ni2", "distance_Å": 5.65, "neighbours": 6, "spins": "parallel", "J_meV": -0.5}]}, "structure": {"cell": {"a": 5.296, "c": 14.253}, "sites": [["Hg", "3a", 0, 0, 0], ["Ni", "3a", 0, 0, 0.2215], ["Ni", "3a", 0, 0, 0.7378], ["Te", "3a", 0, 0, 0.5361], ["O", "9b", 0.0145, 0.3423, 0.1397], ["O", "9b", 0.082, 0.7176, 0.2944]], "relaxed_in": "r²SCAN+U (U = 2.4 eV on Ni)", "starting_structure": "a calculated one from the Alexandria database"}, "ground_state": {"method": "r²SCAN+U", "program": "dft", "energy_above_hull_meV_per_atom": 32, "magnetic_order": "ferrimagnetic"}, "notes_on_the_results": {"notes": ["In this calculation it is an insulator.", "All of one atom's couplings add up to: Ni1 +52.2, Ni2 +52.3 meV. In such a sum each counts as positive where it favours this order. The model fades them out between 7 and 14 Å, and each sum is of the faded ones, though the chief couplings are given whole. In the model, parallel spins lie 54 meV per spin above this order, with the structure held.", "In the model this order is stable against every small turn, so no spiral, canting or other order lies lower.", "The magnons are from linear spin-wave theory without anisotropy, and long waves travel at 19 km/s in the fastest direction and 13 in the slowest.", "The response is on a k-mesh of 343 points, with a smearing of 0.05 eV.", "For Cr, Mn, Fe and Ni, r²SCAN's couplings are usually too strong (judging by Alaei et al., arXiv:2504.15764). Classical spins order too low, which partly hides that in the temperature.", "The remaining notes are on the crystal's structure and ground state.", "Its opposed Ni moments are equal, as in an antiferromagnet, and it counts as ferrimagnetic only because no symmetry relates their sites."]}, "run_times": {"this_property": ["r²SCAN single point (10 atoms, 5×5×5 k-mesh, spin-polarised, light settings): 16 s on 4 vCPUs (Intel Xeon).", "r²SCAN single point with exchange couplings (10 atoms, 7×7×7 k-mesh, spin-polarised): 2.6 min on 16 vCPUs (Intel Xeon).", "UppASD, classical Heisenberg Monte Carlo temperature scan with the model's ground state and spin waves (2 spins and 188 couplings per cell, supercells of some thousands of spins): 1.8 min on 2 vCPUs (AMD EPYC).", "Together these used 46 vCPU-minutes."]}}